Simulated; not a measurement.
{"formula": "Be(NO3)2·4H2O", "space_group": "I-42d", "property": "effective masses", "method": {"name": "r²SCAN+rVV10 without spin–orbit coupling or phonons, as the bare bands' conductivity masses, averaged over each edge's carriers at 300 K", "program": "The DFT code and BoltzTraP2 26.3.1"}, "notes": ["A carrier's mass is the harmonic mean over directions.", "The distance to the next band is the least at one k-point, among the states within 0.1 eV of the edge.", "A density-of-states mass gives the effective density of states at 300 K, and can lie under the conductivity mass where a band isn't parabolic.", "Coordinates of k are in the reciprocal axes of the conventional cell.", "The remaining notes are on the crystal's structure and ground state.", "In a crystal of molecules, the gap in r²SCAN+rVV10 was typically 35 to 45% narrower than by G₀W₀ in our tests."], "structure": {"cell": {"a": 11.509, "c": 6.046}, "sites": [["N", "8d", 0.3064, 0.25, 0.125], ["H", "16e", 0.0166, 0.1401, 0.7343], ["H", "16e", 0.1126, 0.6449, 0.4059], ["Be", "4a", 0, 0, 0], ["O", "8d", 0.196, 0.25, 0.125], ["O", "16e", 0.0336, 0.6124, 0.3953], ["O", "16e", 0.1413, 0.1578, 0.5848]], "relaxed_in": "r²SCAN+rVV10", "starting_structure": "a measured one from the Crystallography Open Database"}, "values": {"electron_mass_mₑ": 12, "electron_masses_by_direction_mₑ": {"in the ab plane": 20, "along c": 6.9}, "electron_density_of_states_mass_mₑ": 10, "effective_density_of_conduction_states_at_300_K_per_cm3": 8.5e+20, "conduction_bottom_at": "near k = (0, 0, 0.55)", "distance_to_the_next_conduction_band_eV": 0.0, "hole_mass_mₑ": 12, "hole_masses_by_direction_mₑ": {"in the ab plane": 8.6, "along c": 41}, "hole_density_of_states_mass_mₑ": 8.8, "effective_density_of_valence_states_at_300_K_per_cm3": 6.5e+20, "valence_top_at": "Γ", "distance_to_the_next_valence_band_eV": 0.0}, "ground_state": {"method": "r²SCAN+rVV10", "program": "dft", "energy_above_hull_meV_per_atom": 0, "magnetic_order": "none"}, "notes_on_the_results": {"notes": ["The remaining notes are on the crystal's structure and ground state.", "Its volume ends 5% smaller than in the measured structure from which it began. The calculation leaves out thermal and zero-point expansion."], "on_the_method": {"known_error": "We have no test on crystals of molecules or on bands as narrow as its electrons' and holes', whose masses depend strongly on the functional, and whose real carriers often hop as small polarons."}}, "run_times": {"this_property": ["r²SCAN+rVV10 single point with band energies, 5 runs (42 atoms, 24 k-points): from 16 s (bands at 26 k-points) to 97 s (bands at 320 k-points) on 16 vCPUs (Intel Xeon), summing to 4.5 min.", "BoltzTraP2, band interpolation and Boltzmann transport (42 atoms, 8 bands, 121 irreducible k-points): 4 s on 4 vCPUs (AMD EPYC).", "Together these used 71 vCPU-minutes."]}}